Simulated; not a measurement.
{"formula": "Ca2CoH5", "space_group": "I4mm", "property": "band gap", "method": {"name": "HSE06, without phonons or spin–orbit coupling, but for the values that name the coupling", "program": "dft", "known_error": "In our tests on eight compounds of Cr, Fe, Co or Ni without moments, HSE06's gap was always wider than the measured one, by 0.5 to 2.3 eV, about as much as it lay above plain r²SCAN's."}, "notes": ["If this gap lies between the filled and the empty d levels of Co, HSE06 may overstate it, since in pyrite it sets such levels over 1 eV farther apart than GW does (Zhang and Jiang, 2021, Front. Chem. 9, 747972).", "Coordinates of k are in the reciprocal axes of the conventional cell.", "The remaining notes are on the crystal's structure and ground state.", "r²SCAN puts the magnetic metals Cr, Fe and Co too low in energy beside many of their compounds, so this crystal's energy above the hull may be too high."], "structure": {"cell": {"a": 4.911, "c": 7.104}, "sites": [["Ca", "4b", 0, 0.5, 0], ["Co", "2a", 0, 0, 0.2386], ["H", "2a", 0, 0, 0.0112], ["H", "8c", 0.2226, 0.2226, 0.2562]], "relaxed_in": "r²SCAN", "starting_structure": "a calculated one, made by putting other elements into a structure from the Materials Project or the Crystallography Open Database and relaxing it with the learned potential PET-OMat"}, "values": {"band_gap_eV": 1.24, "gap_type": "indirect", "valence_top_at": "zone-boundary point k = (0.5, 0.5, 0)", "conduction_bottom_at": "zone-boundary point k = (0, 0, 1)", "least_direct_gap_eV": 1.47, "least_direct_gap_at": "zone-boundary point k = (0.5, 0.5, 0)", "band_gap_with_spin_orbit_eV": 1.24}, "ground_state": {"method": "r²SCAN", "program": "dft", "energy_above_hull_meV_per_atom": 21, "band_gap_eV": 0.48, "magnetic_order": "none"}, "notes_on_the_results": {"notes": ["Spin–orbit coupling doesn't change the gap in r²SCAN on this structure, and so is taken not to change HSE06's."]}, "run_times": {"this_property": ["HSE06 single point with band energies (8 atoms, 6×6×6 k-mesh, bands at 1 k-point): 20 s on 16 vCPUs (Intel Xeon).", "r²SCAN+SOC single point with band energies (8 atoms, 200 k-points, with a search for the band edges over many further k-points): 9 s on 16 vCPUs (AMD EPYC).", "Together these used 7.7 vCPU-minutes.", "Of these, the runs added for a study of the band edges with spin–orbit coupling (methods run: r²SCAN+SOC) used 2.4 vCPU-minutes.", "A calculation may also rest on runs that weren't added for it."]}}